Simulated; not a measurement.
{"formula": "Ti2CS", "space_group": "P6_3/mmc", "property": "Seebeck coefficient against doping and temperature", "of": {"carriers": "holes"}, "method": {"name": "Boltzmann equation at a constant relaxation time, on HSE06's bands with spin–orbit coupling, as our own script fitted them to its levels and r²SCAN's", "program": "The DFT code and BoltzTraP2 26.3.1", "known_error": "In our tests on five undoped semimetals at 300 K, it had the wrong sign in two, and missed the measured coefficients by 8 to 79 μV/K, while it gave another, Fe₂VAl, a false gap of about 1 eV. In later tests with the DFT code on ScAs and WSi₂, whose bands overlap by over 1 eV, it had the right signs, and missed their small coefficients by up to 7 μV/K. Our only test on a doped crystal whose bands overlap by over 0.1 eV in r²SCAN was Cu₃SbSe₄, which is really a semiconductor, and there it missed measured coefficients by up to 370 μV/K."}, "notes": ["Each mass is that of one parabolic band with as many holes and the same conductivity or Seebeck coefficient. Those are of the holes alone, and count the undoped crystal's own among them.", "The values without an axis are for grains of all orientations side by side.", "While one sign of carrier conducts, the coefficient depends on how the relaxation time changes with energy, and not on its length. The second set of values has scattering in proportion to the density of states, which in doped crystals missed measurements by more, nearly always falling short, and sometimes had the wrong sign. Among undoped semimetals it had the measured sign in CoSi, NbP, NbAs, TaAs and ScAs, but on r²SCAN's bands not in Fe₂VAl.", "Doping only moves the Fermi level in the static crystal's bands, which is crude at 10²¹ per cm³. Phonon drag and polarons are left out, and whether the crystal can be so doped or so heated isn't calculated."], "caution": "Some of these results are doubtful; see the notes after them.", "values": {"seebeck_coefficient_microvolt_per_K": null}, "structure": {"cell": {"a": 3.203, "c": 11.222}, "sites": [["Ti", "4f", "1/3", "2/3", 0.599], ["C", "2a", 0, 0, 0], ["S", "2c", "1/3", "2/3", 0.25]], "relaxed_in": "r²SCAN", "starting_structure": "a measured one from the Crystallography Open Database"}, "ground_state": {"method": "r²SCAN", "program": "dft", "energy_above_hull_meV_per_atom": 0, "magnetic_order": "none"}, "notes_on_the_results": {"notes": ["The interpolation puts a band edge 48 meV beyond every calculated level, which is more than our check allows. So the figures are only a guide, and aren't counted as this crystal's values.", "The bands are r²SCAN's, corrected by a fit to HSE06's own levels at 50 k-points. Near the edges the fit misses a point that is left out of it by about 7 meV, on average.", "The bands have an overlap of 1.11 eV, against an overlap of 0.87 eV in r²SCAN with spin–orbit coupling. A narrow gap or an overlap can change much with the method, and these results with it.", "Within 0.3 eV of their top, the valence bands have maxima at K (2 valleys). Valleys with a barrier of under 15 meV between them count as one.", "BoltzTraP2 interpolated the bands from 734 k-points that symmetry leaves distinct, and misses further points in and around the overlap by about 8 meV.", "If the real crystal has a gap, even HSE06 may leave it too narrow or closed, since the structure was relaxed without one, which can move the bonds that set it.", "The undoped crystal's own electrons and holes change the coefficient by 10 μV/K or more up to 10²¹ per cm³ at 300 K, up to 10²¹ at 600 K and up to 10²¹ at 900 K, and the second set's often at heavier doping and lower temperature too. Those values, of which some even have their sign reversed, hang on the overlap, and on giving electrons and holes the same relaxation time.", "The undoped values hang on the overlap, and the coefficient above all on the assumption that electrons and holes have the same relaxation time. At 300, 600 and 900 K the two sets disagree even in its sign, so the bands alone don't settle it.", "No doping that was calculated gives the coefficient the carriers' own sign, so they have no power factor."]}, "run_times": {"this_property": ["r²SCAN+SOC single point with band energies, 10 runs (8 atoms, 676 k-points): from 9 s (bands at 14 k-points) to 19 s (bands at 112 k-points) on 16 vCPUs (AMD EPYC), summing to 2.5 min.", "Gaussian-process model of a hybrid's correction to the bands, 3 runs: 2 to 3 s each on 4 vCPUs (AMD EPYC), summing to 7 s.", "HSE06+SOC single point with band energies, 2 runs (8 atoms, 72 k-points, light settings): 4.3 min (bands at 16 k-points) and 5.3 min (bands at 20 k-points) on 16 vCPUs (AMD EPYC).", "BoltzTraP2, band interpolation and Boltzmann transport (8 atoms, 12 bands, 734 irreducible k-points): 85 s on 4 vCPUs (AMD EPYC).", "BoltzTraP2, band interpolation and search for valleys (8 atoms, 12 bands, 734 irreducible k-points): 66 s on 4 vCPUs (AMD EPYC).", "Together these used 3.4 vCPU-hours."]}}